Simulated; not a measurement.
{"formula": "Ba3ScUS6", "space_group": "R-3c", "property": "magnetic ground state among collinear orders", "method": {"name": "r²SCAN+rVV10", "program": "dft", "known_error": "On compounds of Ce, Yb and the actinides in our tests, it told rightly whether a magnet has a net moment or is an antiferromagnet in 29 of 41, and gave moments to 30 of 43 that have no magnetic order. Its competing phases and elements may have used any of our builds. Put on one zero, their energies agreed within 0.13 meV per atom in nine of ten, but about one magnetic run in fifty ended in another state."}, "notes": ["The moments are spins alone, and a site's is that within a sphere whose radius is about 0.4 of its atom's shortest bond.", "The values with spin–orbit coupling rest on a further run, with no atom moved and the spins started along c. All the others leave it out. A small change in an actinide's spin doesn't show that the coupling matters little.", "A partly filled 5f shell has several states in r²SCAN, and a calculation can end in one that is up to 0.1 eV per atom above the lowest, with another gap and another ranking of the magnetic orders.", "The moments on uranium are the spins alone, without the orbital moment, which opposes the spin and is usually as large or larger. The real moments on uranium, and their order, may be quite different, or they may vanish.", "r²SCAN puts the filled 5f levels of uranium too high and the empty ones too low, so the real gap may be much wider than r²SCAN's."], "caution": "Some of these results are doubtful; see the notes after them.", "values": {"magnetic_order": "ferromagnetic", "kind_of_order_is_decided_in_this_method": false, "net_moment_μB_per_formula_unit": 3.0, "magnetisation_T": 0.12, "site_moments_μB": {"Sc": 0.09, "U": 2.47}, "with_spin_orbit": {"sizes_of_spin_moments_μB": {"U": 2.32}, "net_spin_moment_μB_per_formula_unit": 2.89}, "without_it_on_the_same_k_points": {"sizes_of_spin_moments_μB": {"U": 2.47}, "net_spin_moment_μB_per_formula_unit": 3.0}, "list_of_orders_from_another_structure_or_filling": [{"order": "spins opposed in none of the U–U pairs at 6.95 Å and 2/3 at 7.37 Å", "energy_meV_per_magnetic_atom": -0.4}, {"order": "parallel spins", "energy_meV_per_magnetic_atom": 0}, {"order": "spins opposed in all of the U–U pairs at 6.95 Å and 1/3 at 7.37 Å", "energy_meV_per_magnetic_atom": 11.2}, {"order": "spins opposed in all of the U–U pairs at 6.95 Å and all at 7.37 Å", "energy_meV_per_magnetic_atom": 17.9}]}, "structure": {"cell": {"a": 12.112, "c": 13.893}, "sites": [["Ba", "18e", 0.3761, 0, 0.25], ["Sc", "6b", 0, 0, 0], ["U", "6a", 0, 0, 0.25], ["S", "36f", 0.0235, 0.181, 0.3865]], "relaxed_in": "r²SCAN+rVV10", "starting_structure": "a guess, made by putting other elements into another crystal's structure, and relaxing or resizing it with learned potentials"}, "ground_state": {"method": "r²SCAN+rVV10", "program": "dft", "energy_above_hull_meV_per_atom": 0}, "notes_on_the_results": {"notes": ["By their coarse meshes of k-points, the list's energies can be several meV off.", "The runs in the list of orders had another structure, spin state or filling of the orbitals than the ground state, so their energies don't measure the coupling of its spins.", "The magnetic order is undecided, since the lowest states are too close to rank with confidence. One of them has opposed spins and no net moment, and the values are for another.", "No state is clearly lower than this one, of those found from 12 collinear starts. The list's distances and energies, per U, are from rougher runs with fewer k-points, on one structure close to the final one. With the two compared states relaxed and with the full k-points, the best other state lies 0.7 meV per U lower. That is so slight that parallel spins are shown by convention.", "Parallel spins gain 227 meV per U on leaving the crystal's symmetry, under which the electrons share a degenerate level's orbitals equally. That comes from filling some of those orbitals rather than others, together with the distortion, and mostly from the filling if the atoms hardly move.", "Spin–orbit coupling, which the search of orders leaves out, splits an f shell's levels by itself, so the real crystal may gain nothing by distorting.", "A distortion to a lower symmetry shifts atoms by up to 0.01 Å, which is averaged out in the structure that is given."]}}